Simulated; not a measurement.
{"formula": "In3Ta3O6(BO3)2", "space_group": "P-62m", "property": "refractive index and optical absorption", "method": {"name": "r²SCAN by independent particles, moved to HSE06's gap, without excitons, local fields, phonons or spin–orbit coupling", "program": "dft", "known_error": "In our tests on 54 crystals with direct gaps over 1.2 eV, it missed the refractive index measured below the gap by 3% on average, while Abbe numbers were about a quarter too high, and absorption near the edge was often only half the measured."}, "notes": ["The onsets share the error of HSE06's gap. In our tests on 25 oxides of early transition metals to which it gave 2 to 4 eV, HSE06 missed the measured gap, mostly an edge of absorption, by 0.4 eV on average, and was usually too wide.", "The remaining notes are on the crystal's structure and ground state.", "The gap in r²SCAN is typically 20 to 30% too narrow, by our tests."], "values": {"refractive_index_at_long_wavelengths": 2.27, "electronic_permittivity": 5.17, "refractive_index_at_589_nm": 2.38, "refractive_index_at_589_nm_by_polarisation": {"across c": 2.37, "along c": 2.41}, "birefringence_at_long_wavelengths": 0.031, "birefringence_at_589_nm": 0.043, "abbe_number": null, "onset_of_direct_absorption_at_1_per_μm_eV": 2.98, "onset_above_band_gap_eV": 0.77, "onset_of_direct_absorption_at_10_per_μm_eV": 3.91, "direct_absorption_at_589_nm_per_μm": 0, "efficiency_of_an_ideal_solar_cell_0.5_μm_thick_by_direct_absorption_percent": 4.2}, "structure": {"cell": {"a": 8.85, "c": 3.94}, "sites": [["In", "3f", 0.393, 0, 0], ["Ta", "3g", 0.7522, 0, 0.5], ["B", "2d", "1/3", "2/3", 0.5], ["O", "3f", 0.7414, 0, 0], ["O", "3g", 0.1772, 0, 0.5], ["O", "6k", 0.1917, 0.6909, 0.5]], "relaxed_in": "r²SCAN", "starting_structure": "a calculated one from the Open Quantum Materials Database"}, "ground_state": {"method": "r²SCAN", "program": "dft", "energy_above_hull_meV_per_atom": 117, "magnetic_order": "none"}, "notes_on_the_results": {"notes": ["Every transition is moved up by 0.60 eV, which makes the least direct gap 2.44 eV, as in HSE06. The band gap in HSE06 is 2.21 eV, and without phonons nothing is absorbed between the two.", "The transition across r²SCAN's least direct gap, at Γ, is forbidden or nearly so: its Kane energy 2|p|²/m is under 0.01 eV. The first transition at that point whose mean Kane energy is 1 eV or more lies 1.32 eV higher.", "Direct absorption that is under 1 per μm, but can still matter in a thick piece, begins at the least direct gap of 2.44 eV.", "Some polarisation reaches 1 per μm at 2.89 eV, and at 3.16 eV all of them do, a spread of 0.27 eV. By axis, it is first reached at 3.16 eV across c and 2.89 eV along c.", "Up to 9 eV, the mean ε₂, smoothed by 0.1 eV, has peaks of 8.2 at 5.7 eV and 10 at 6.4 eV.", "The mean index rises by 0.0976 from 656 to 486 nm, for an Abbe number of 14.2, which doesn't count, since the crystal absorbs at or near those wavelengths.", "Sunlight (AM1.5G) offers 10.5 mA/cm² above the band gap of 2.21 eV, of which a film 500 nm thick on a mirror, with no reflection at its front, absorbs 2.4 by direct transitions. With only the radiative loss of a perfect absorber with that gap, a film's efficiency would be 4.2%."]}, "run_times": {"this_property": ["HSE06 single point with band energies (20 atoms, 54 k-points, bands at 2 k-points): 42 s on 16 vCPUs (AMD EPYC).", "r²SCAN single point with independent-particle optics (20 atoms, 112 k-points, 152 bands, k·p interpolation between the k-points): 73 s on 4 vCPUs (AMD EPYC).", "r²SCAN single point with independent-particle optics (20 atoms, 112 k-points, 1 k-point for the optics, 44 empty bands): 27 s on 4 vCPUs (AMD EPYC).", "Together these used 18 vCPU-minutes."]}}